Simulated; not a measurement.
{"fragment": "CNH2", "formula": "CH2N", "face": "NiAl(110)", "about": "Part of a network of reactions for the thermal atomic layer deposition of NiAl on itself. The slab was cut from the crystal at rev-vdW-DF2's lattice (a = 2.881 Å), and is 6.2 Å thick, with its lowest 50% of atoms held and Al and Ni outermost. In rev-vdW-DF2 it had the lowest surface energy of 8 endings of 5 low-index faces that aren't polar, each in its smallest cell, at chemical potentials midway between those of the film's equilibria with its two neighbouring solids. In rev-vdW-DF2's tests of this slab with Cl, CO and an adatom, a finer k-mesh than the energies' moved an energy of adsorption by up to 0.02 eV (1.2%), a wider cell (where the site was the same) by 0.01 eV (1.1%), and more held layers by 0.04 eV (2.9%), where the percentages are of those energies' mean size.", "method": "Plane-wave PAW DFT. rev-vdW-DF2 made the structures and vibrations, from starts that learned potentials proposed, and r²SCAN+rVV10, optB88-vdW and RPBE are single points on those structures. optB88-vdW is close kin to rev-vdW-DF2, so their agreement shows little, and RPBE has no dispersion, so it binds large fragments too weakly. A star marks what is adsorbed. Each fragment is alone in its cell on a clean face, where a film that grows is crowded and rough. Energies are electronic, with no zero-point energy unless they say so. The slab is Al32Ni32, with its lowest 32 atoms held, in a cell of 0.94 nm² by 22.5 Å, with a dipole correction. Its k-mesh is 2×2 shifted for structures and 3×3 for energies, which are extrapolated from a Gaussian smearing of 0.2 eV. Each energy had a search for lower electronic states. rev-vdW-DF2's also tested for a magnet, and the other methods have spin only where it found one. Free molecules and solids were relaxed in rev-vdW-DF2 too, in cells and meshes of their own, and each method has one cutoff for them and the slab. Atoms count as bonded within 1.22 times the sum of their covalent radii plus 0.1 Å, and hollows of different stacking aren't told apart. Wavenumbers are with the slab held still, so by the reduced mass the stretch of a bond to one of its atoms is too low, by up to about half where that atom is much the lighter.", "search": "The learned potential PET-MAD relaxed 40 starts, which were made by docking it at random sites. It then tried 16 changes to the lowest. Another learned potential relaxed 96 more starts. DFT relaxed 3 of the proposed structures.", "known_errors": ["Against 9 binding energies of H, O and small molecules on Ru, Rh and Ir, derived from measurements, the mean absolute error was 0.33 eV (29% of the mean size) in rev-vdW-DF2, 0.49 (43%) in r²SCAN+rVV10, 0.33 (29%) in optB88-vdW and 0.29 (25%) in RPBE. In rev-vdW-DF2, all of them were too strong. RPBE's error is mostly that of NH₃ and two alkanes, which it binds too weakly or not at all. In rev-vdW-DF2, 7 differences between them of over 0.2 eV (0.61 on average) were 25% off, and 100% had the right sign. So rev-vdW-DF2 missed our pass mark (0.2 eV and 25%, with differences under 50% off and 85% right in sign). Trends between faces are barely tested. No measured case had a halogen, a precursor or a large ligand, or was on Mo or a compound.", "A random 75 early fragments were searched again, about three times as hard and from another seed. In rev-vdW-DF2 that found a state over 0.1 eV lower (3% of a mean formation energy) in 6 of them, by at most 0.8 eV. The larger ones among them had had about 50 to 65 starts on PET-MAD, where later ones have 112."], "formation_energy_eV": {"reaction": "CH4(g) + NH3(g) → CNH2* + 2.5 H2(g)", "rev-vdW-DF2": 1.87, "r²SCAN+rVV10": 1.99, "optB88-vdW": 1.91, "RPBE": 2.5, "range": "0.63 eV, 30% of their mean size (0.12 eV without RPBE)", "signs": "agree"}, "in_rev-vdW-DF2": {"bonded": "C to 2 Al and 2 Ni", "bonds_to_the_slab_Å": {"C1–Ni(s)": [1.91, 1.91], "C1–Al(s)": [2.31, 2.31]}, "own_bonds_Å": {"C1–N2": 1.36, "N2–H3": 1.02, "N2–H4": 1.02}, "bader_charge_e": -0.78, "bader_charges_e": {"C1": -0.45, "N2": -1.12, "H3": 0.39, "H4": 0.39}, "work_function_eV": {"clean": 4.89, "with_it": 4.11}, "d_band_centre_of_the_bonded_atoms_when_clean_eV": -1.53, "largest_move_of_a_slab_atom_Å": 0.17, "wavenumbers_cm-1": "114 187 279 336 340 387 501 1092 1231 1563 3381 3496", "poses_and_their_eV_above_it_on_the_structures_mesh": [["C to 2 Al and 2 Ni", 0.0], ["C to 2 Al and 2 Ni; N to 1 Al", 0.08]], "structure_Å": "C1 0.00 0.00 1.06; N2 0.00 0.00 2.41; H3 -0.50 -0.71 2.94; H4 0.51 0.70 2.95; Al(s) -1.67 1.18 -0.02; Al(s) 1.67 -1.18 -0.02; Ni(s) -0.90 -1.27 -0.05; Ni(s) 0.90 1.27 -0.05"}, "run_times": ["a search for a fragment's poses with the learned potential PET-MAD (68 atoms): 165 s on 16 vCPUs (AMD EPYC).", "relaxations with a learned potential, and not DFT (68 atoms): 14 s on one shared H100.", "rev-vdW-DF2 relaxation of a slab, 4 runs (64 to 68 atoms): 23 to 72 s each on 16 vCPUs (AMD EPYC).", "rev-vdW-DF2 single point on a slab, with a search for lower electronic states, 4 runs (64 to 68 atoms): 11 to 154 s each on 16 vCPUs (AMD EPYC).", "r²SCAN+rVV10 single point on a slab, with a search for lower electronic states, 2 runs (64 to 68 atoms): 62 to 71 s each on 16 vCPUs (AMD EPYC).", "optB88-vdW single point on a slab, with a search for lower electronic states, 2 runs (64 to 68 atoms): 18 to 27 s each on 16 vCPUs (AMD EPYC).", "RPBE single point on a slab, with a search for lower electronic states, 2 runs (64 to 68 atoms): 17 to 28 s each on 16 vCPUs (AMD EPYC).", "rev-vdW-DF2 force constants of an adsorbate by finite differences in the DFT code (68 atoms): 230 s on 16 vCPUs (AMD EPYC)."]}